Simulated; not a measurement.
{"formula": "Sc4HfN4", "space_group": "R-3m", "property": "Bader charges", "method": {"name": "r²SCAN, with Bader's analysis of the density", "program": "our DFT code", "known_error": "In our tests on over 100 crystals, our DFT code's and VASP's mean charges of an element differed by 0.01 e in the median, and by about 0.3 e at most, in perchlorates, where our DFT code's match a calculation with all the electrons."}, "notes": ["Sites are numbered by element in the order of the structure's list, and are given only where an element's atoms differ by 0.05 e or more.", "A Bader charge is not an oxidation state: in a salt it's usually smaller, and in an alloy it also counts how the atoms share the space.", "Our own script averages the atoms' charges, and gives any maximum of the density on a bond between two like atoms of a non-metal or metalloid to those atoms.", "Electrons between the atoms, as in an electride, count as an atom's unless the density has a maximum there.", "The values leave out spin–orbit coupling."], "structure": {"cell": {"a": 3.2, "c": 39.372}, "sites": [["Sc", "6c", 0, 0, 0.204], ["Sc", "6c", 0, 0, 0.3995], ["Hf", "3a", 0, 0, 0], ["N", "6c", 0, 0, 0.0999], ["N", "6c", 0, 0, 0.3012]], "relaxed_in": "r²SCAN", "starting_structure": "a calculated one, made by putting other elements into a structure from the Materials Project or the Crystallography Open Database and relaxing it with the learned potential PET-OMat"}, "values": {"mean_charges_e": {"Sc": 1.6, "Hf": 2.19, "N": -1.98}, "charges_of_unlike_sites_e": {"Sc1": 1.43, "Sc2": 1.77}, "mean_basin_volumes_Å3": {"Sc": 11.0, "Hf": 10.8, "N": 13.8}, "electrons_outside_the_atoms_per_formula_unit": 0.68}, "ground_state": {"method": "r²SCAN", "program": "our DFT code", "energy_above_hull_meV_per_atom": 47, "magnetic_order": "none"}, "notes_on_the_results": {"notes": ["The density has maxima away from the nuclei, whose 0.68 electrons per formula unit belong to no atom.", "The basins leave out 5% of the cell, where the density is under 0.001 electrons per bohr³ or belongs to no atom."]}, "run_times": {"this_property": ["Our DFT code, r²SCAN single point with Bader charges (9 atoms, 675 k-points): 13 s on 4 vCPUs (AMD EPYC)."]}}